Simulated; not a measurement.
{"material": "amorphous SiO₂/largely crystalline HfO₂ with an oxide layer of 75% Ti and 25% Y", "family": "dipole layers between amorphous silica and largely crystalline hafnia", "design": {"dopant": "Ti", "codopant": "Y", "share": 25}, "added_cations_1e14_per_cm2": {"Ti": 5.44, "Y": 1.81}, "method": "Learned potentials made this structure. NEP89 quenched the two films, and PET-MAD relaxed them, and then, with every mass set to 25 u, melted the middle of the stack at 5000 K, held it at 3200 K for 4.5 ps, cooled it to 1400 K in 9 ps and then to 100 K, and relaxed it. r²SCAN at 500 eV (PAW, Γ point, dipole correction) then relaxed it for up to 12 steps, towards 0.12 eV/Å. Atoms tagged 0 stayed where the potentials put them, and those tagged 2 moved as one body. The undoped stacks' and crystalline oxides' values were calculated beforehand in the DFT code, with the same PAW files. A threshold shift is the vacuum step of a blank, which is the same stack with a layer of HfO₂, less this stack's.", "check_against_measurements": "This method missed its check: for six elements, differences between mean shifts were 0.32 V off, where 0.25 was allowed and predicting no change gives 0.44. That supports a large change's direction, and not its size. The other quantities are unchecked. Measured with Ti alone, in other stacks: about +0.25 V for 1 nm of its oxide (Maeng et al., Applied Physics Letters 96, 082905, 2010). Measured with Y alone, in other stacks: −0.14 V for 0.1 nm of its oxide, and −0.22 V for 0.7 nm (Zheng et al., IEEE Transactions on Electron Devices, 2022).", "limits": "There is no silicon channel, gate metal or fixed charge, and the layer was put at the interface by hand. The potentials have no explicit long-range electrostatics. PET-MAD's energies favour large dipoles more than r²SCAN's do, so it probably exaggerates differences between layers. The slab's free faces can set its gap. The melt's height is fixed by an assumed volume for each oxide, which the added thickness mostly repeats.", "note": "This is one small glass. Its step scatters from glass to glass by 0.6 to 1.2 V, depending on the layer, so only the mean of many is a prediction. A state's shares are as the DFT code divides it among the atoms, and another division would give other shares.", "zero_of_the_shifts": "The blank only adds HfO₂ to HfO₂, which should shift nothing, yet its vacuum step lies 0.26 ± 0.05 V from that of the stack with no layer, for an unknown cause. So the zero of these shifts is unsure by about that much, and those from the blank were mostly more negative than the measured ones. This layer's mean shift is negative from the blank and positive from the stack with no layer, so the calculation doesn't show which way it moves a threshold.", "threshold_shift_of_all_cells_V": {"mean": -0.105, "standard_error": 0.063, "cells": 127, "mean_from_the_stack_with_no_layer": 0.158}, "r2SCAN": {"vacuum_step_hafnia_less_silica_eV": -2.138, "slab_gap_eV": 2.6, "highest_filled_state_shares": {"O": 0.93, "Si": 0.07, "Hf": 0.0, "Ti": 0.0, "Y": 0.0}, "lowest_empty_state_shares": {"O": 0.2, "Si": 0.0, "Hf": 0.05, "Ti": 0.75, "Y": 0.0}, "threshold_shift_V": 0.594, "largest_force_left_eV_per_angstrom": 0.107, "dopants": {"Ti": {"effective_coordination_number": 4.26, "oxygen_bond_angstrom": 1.87, "share_of_its_oxygens_on_Si": 0.42, "share_of_its_oxygens_on_Hf": 0.5}, "Y": {"effective_coordination_number": 5.52, "oxygen_bond_angstrom": 2.302, "share_of_its_oxygens_on_Si": 0.44, "share_of_its_oxygens_on_Hf": 0.33}}, "Si_O_Si_bridges": 40, "oxygens_on_one_Si": 15, "O_O_bonds": 0}, "structure_from_the_learned_potentials": {"cell_angstrom": [10.5, 10.5, 29.0], "elements": "O Si Si Si O O O Si O O O O O O O Si O O Si Si O O Si O O Si O O Si O Si O Si O Si O O O Si O O O O O Si Si O O O Si O O O O Si O O Si O O O O O Si O Si O Si Si Si O O O O O Hf O Hf O O Hf Hf Hf Hf Hf O O O Hf O O O O Hf O Hf O O O O O O O O O O O O O Hf O Hf Hf O Hf Hf O O O O Hf Hf O O O Hf O O Hf O Hf Hf Hf O O O Hf O O O O Hf O O O O O O O Ti O Y O Y O Ti Ti O Ti Ti O O O O Ti O O", "tags": "11101010011010101100010010001110100001111110111101101010100001010011101011112111111121212122222122121222122212212221111121112221112222112212212111111111111111111111111", "positions_angstrom": [[6.487, 8.815, 11.496], [7.521, 8.633, 10.262], [2.727, 4.801, 13.916], [6.634, 8.382, 7.466], [3.835, 9.874, 14.371], [3.826, 2.789, 8.781], [8.767, 9.718, 10.431], [9.465, 2.589, 8.234], [0.504, 2.255, 7.77], [7.759, 6.974, 10.132], [2.185, 5.264, 12.468], [0.215, 10.23, 7.727], [5.119, 7.662, 15.993], [9.564, 5.928, 6.046], [3.883, 8.615, 11.904], [0.152, 10.073, 6.092], [2.034, 4.491, 10.019], [6.969, 4.808, 11.576], [8.408, 1.641, 5.797], [4.251, 2.934, 7.241], [5.741, 6.997, 7.468], [1.881, 8.345, 13.639], [5.97, 5.375, 7.389], [7.142, 5.053, 6.325], [5.27, 6.604, 10.678], [5.689, 0.572, 6.059], [8.088, 7.968, 6.922], [10.138, 7.206, 8.357], [1.481, 0.964, 11.331], [10.233, 4.723, 11.778], [6.612, 5.726, 10.257], [8.391, 1.663, 7.432], [3.193, 3.337, 10.193], [6.766, 9.087, 8.908], [2.854, 0.858, 6.104], [1.548, 0.157, 5.432], [4.211, 0.313, 5.389], [1.355, 0.375, 9.848], [1.076, 7.307, 9.088], [7.282, 3.053, 13.59], [4.501, 3.718, 11.078], [4.863, 1.9, 13.187], [2.26, 0.075, 12.391], [4.683, 4.481, 6.942], [9.08, 0.79, 10.863], [1.589, 7.281, 14.816], [5.486, 7.177, 13.306], [9.248, 1.965, 9.731], [3.076, 2.492, 6.18], [7.833, 1.5, 13.422], [2.338, 7.846, 8.449], [6.43, 4.784, 8.824], [0.906, 6.728, 10.574], [9.149, 4.119, 7.837], [5.268, 7.776, 11.828], [2.651, 0.53, 7.715], [2.716, 6.144, 14.813], [9.586, 7.378, 6.823], [9.504, 0.503, 5.398], [8.792, 3.213, 5.398], [6.974, 1.133, 5.208], [2.354, 2.297, 11.137], [6.045, 9.573, 6.553], [3.009, 9.338, 13.048], [5.433, 1.809, 7.095], [8.686, 4.574, 6.343], [10.424, 0.962, 11.763], [9.723, 0.914, 15.566], [1.15, 5.231, 11.222], [1.196, 0.878, 8.349], [7.847, 1.191, 11.841], [10.424, 8.464, 5.926], [6.49, 8.012, 18.37], [0.043, 6.829, 14.648], [1.483, 2.677, 20.09], [8.2, 6.906, 18.329], [10.203, 1.299, 21.977], [3.246, 3.991, 19.596], [4.886, 7.964, 20.201], [5.008, 5.309, 20.081], [5.122, 1.547, 18.014], [10.305, 4.048, 19.71], [10.204, 9.211, 19.643], [6.589, 9.469, 19.713], [6.703, 5.078, 23.365], [1.751, 3.77, 14.699], [4.954, 9.03, 23.73], [2.623, 10.26, 17.771], [4.954, 7.662, 22.259], [1.815, 7.97, 16.271], [3.198, 3.828, 21.779], [6.702, 6.546, 21.971], [10.206, 3.827, 21.782], [10.202, 5.076, 23.368], [3.201, 1.298, 21.974], [8.525, 1.375, 18.548], [4.95, 3.781, 23.73], [1.455, 9.027, 23.731], [6.844, 0.502, 14.266], [10.202, 6.546, 21.975], [4.766, 0.044, 19.55], [1.455, 3.78, 23.742], [1.452, 0.969, 23.792], [8.452, 0.973, 23.791], [3.49, 7.919, 18.184], [8.449, 6.225, 23.789], [6.71, 3.825, 21.782], [4.954, 0.971, 23.784], [5.035, 2.775, 19.968], [4.953, 2.412, 22.258], [6.71, 9.075, 21.776], [1.4, 1.301, 18.345], [1.452, 7.661, 22.256], [1.452, 6.223, 23.789], [8.453, 7.664, 22.257], [1.636, 6.678, 18.166], [0.625, 1.633, 16.074], [8.064, 7.385, 16.308], [5.387, 2.368, 15.943], [1.419, 10.498, 19.966], [10.203, 10.324, 23.362], [3.12, 9.347, 19.664], [0.814, 5.173, 17.045], [4.855, 0.096, 16.537], [3.204, 6.547, 21.975], [6.705, 10.327, 23.361], [10.205, 9.076, 21.775], [8.482, 10.398, 19.999], [6.721, 4.143, 19.666], [8.649, 5.187, 19.37], [1.452, 2.414, 22.266], [8.455, 2.416, 22.264], [3.202, 10.323, 23.361], [8.458, 3.781, 23.74], [6.832, 2.878, 18.094], [1.419, 5.229, 19.667], [3.202, 5.076, 23.366], [6.706, 1.298, 21.971], [10.156, 0.158, 18.166], [4.954, 6.223, 23.792], [8.456, 9.03, 23.732], [3.688, 8.998, 16.385], [3.202, 9.075, 21.774], [1.51, 7.912, 19.997], [8.468, 2.73, 20.139], [8.101, 7.539, 13.783], [6.506, 5.549, 18.089], [10.286, 2.846, 18.114], [9.715, 9.782, 15.443], [5.157, 0.952, 14.768], [4.287, 4.388, 13.753], [8.628, 5.07, 13.162], [8.425, 7.915, 20.102], [7.276, 3.51, 15.977], [6.817, 0.371, 18.24], [4.981, 6.613, 18.742], [5.403, 3.541, 12.635], [3.466, 5.494, 18.182], [9.212, 8.051, 15.089], [0.451, 3.704, 16.019], [8.508, 1.567, 16.458], [10.177, 7.628, 18.209], [9.309, 1.431, 14.066], [6.845, 5.328, 14.844], [6.436, 7.044, 14.855], [3.188, 2.491, 18.14], [9.398, 4.112, 15.238]]}, "structure_after_r2SCAN": {"cell_angstrom": [10.5, 10.5, 29.0], "elements": "O Si Si Si O O O Si O O O O O O O Si O O Si Si O O Si O O Si O O Si O Si O Si O Si O O O Si O O O O O Si Si O O O Si O O O O Si O O Si O O O O O Si O Si O Si Si Si O O O O O Hf O Hf O O Hf Hf Hf Hf Hf O O O Hf O O O O Hf O Hf O O O O O O O O O O O O O Hf O Hf Hf O Hf Hf O O O O Hf Hf O O O Hf O O Hf O Hf Hf Hf O O O Hf O O O O Hf O O O O O O O Ti O Y O Y O Ti Ti O Ti Ti O O O O Ti O O", "tags": "11101010011010101100010010001110100001111110111101101010100001010011101011112111111121212122222122121222122212212221111121112221112222112212212111111111111111111111111", "positions_angstrom": [[6.582, 8.833, 11.479], [7.58, 8.641, 10.224], [2.869, 4.918, 13.822], [6.634, 8.382, 7.466], [4.003, 9.945, 14.284], [3.826, 2.789, 8.781], [8.832, 9.714, 10.382], [9.465, 2.589, 8.234], [0.504, 2.255, 7.77], [7.808, 6.98, 10.092], [2.315, 5.39, 12.386], [0.215, 10.23, 7.727], [5.337, 7.741, 15.947], [9.564, 5.928, 6.046], [3.984, 8.701, 11.826], [0.152, 10.073, 6.092], [2.113, 4.602, 9.946], [7.019, 4.832, 11.533], [8.408, 1.641, 5.797], [4.251, 2.934, 7.241], [5.741, 6.997, 7.468], [2.0, 8.462, 13.552], [5.97, 5.375, 7.389], [7.142, 5.053, 6.325], [5.322, 6.641, 10.647], [5.689, 0.572, 6.059], [8.088, 7.968, 6.922], [10.138, 7.206, 8.357], [1.524, 1.027, 11.309], [10.351, 4.826, 11.704], [6.651, 5.751, 10.22], [8.391, 1.663, 7.432], [3.205, 3.398, 10.159], [6.766, 9.087, 8.908], [2.854, 0.858, 6.104], [1.548, 0.157, 5.432], [4.211, 0.313, 5.389], [1.405, 0.399, 9.845], [1.112, 7.379, 9.003], [7.411, 3.133, 13.518], [4.52, 3.768, 11.039], [5.014, 1.952, 13.112], [2.394, 0.206, 12.355], [4.683, 4.481, 6.942], [9.132, 0.776, 10.833], [1.736, 7.394, 14.726], [5.557, 7.228, 13.259], [9.282, 1.978, 9.733], [3.076, 2.492, 6.18], [7.96, 1.586, 13.357], [2.34, 7.886, 8.282], [6.43, 4.784, 8.824], [1.026, 6.854, 10.518], [9.149, 4.119, 7.837], [5.341, 7.824, 11.781], [2.651, 0.53, 7.715], [2.87, 6.262, 14.718], [9.586, 7.378, 6.823], [9.504, 0.503, 5.398], [8.792, 3.213, 5.398], [6.974, 1.133, 5.208], [2.303, 2.415, 11.1], [6.045, 9.573, 6.553], [3.136, 9.448, 12.971], [5.433, 1.809, 7.095], [8.686, 4.574, 6.343], [10.472, 0.926, 11.743], [9.91, 1.034, 15.426], [1.262, 5.358, 11.154], [1.196, 0.878, 8.349], [7.9, 1.2, 11.798], [10.424, 8.464, 5.926], [6.741, 8.125, 18.239], [0.19, 6.943, 14.558], [1.709, 2.802, 19.953], [8.442, 7.024, 18.188], [10.447, 1.43, 21.834], [3.477, 4.111, 19.453], [5.124, 8.073, 20.055], [5.243, 5.419, 19.923], [5.348, 1.652, 17.905], [10.546, 4.167, 19.565], [10.437, 9.334, 19.505], [6.826, 9.578, 19.574], [6.947, 5.209, 23.222], [1.888, 3.892, 14.597], [5.198, 9.161, 23.587], [2.841, 10.371, 17.639], [5.198, 7.793, 22.116], [2.005, 8.081, 16.172], [3.443, 3.959, 21.636], [6.947, 6.677, 21.828], [10.45, 3.958, 21.64], [10.446, 5.208, 23.225], [3.445, 1.429, 21.831], [8.753, 1.485, 18.422], [5.194, 3.912, 23.587], [1.7, 9.158, 23.588], [7.015, 0.576, 14.235], [10.446, 6.677, 21.832], [4.992, 0.146, 19.422], [1.699, 3.911, 23.599], [1.696, 1.1, 23.649], [8.697, 1.104, 23.648], [3.709, 8.024, 18.063], [8.693, 6.356, 23.646], [6.954, 3.956, 21.639], [5.198, 1.102, 23.641], [5.273, 2.887, 19.837], [5.198, 2.543, 22.116], [6.954, 9.206, 21.633], [1.633, 1.407, 18.218], [1.696, 7.792, 22.114], [1.696, 6.354, 23.646], [8.698, 7.795, 22.114], [1.853, 6.792, 18.043], [0.813, 1.74, 15.917], [8.268, 7.499, 16.171], [5.564, 2.457, 15.866], [1.655, 10.627, 19.839], [10.447, 10.455, 23.22], [3.349, 9.463, 19.532], [0.988, 5.284, 16.954], [5.08, 0.165, 16.448], [3.449, 6.678, 21.832], [6.949, 10.458, 23.218], [10.449, 9.207, 21.632], [8.72, 10.516, 19.869], [6.965, 4.264, 19.526], [8.889, 5.307, 19.223], [1.696, 2.545, 22.123], [8.699, 2.547, 22.121], [3.446, 10.454, 23.218], [8.702, 3.912, 23.598], [7.062, 2.985, 17.977], [1.655, 5.353, 19.545], [3.446, 5.207, 23.223], [6.951, 1.429, 21.829], [10.39, 0.272, 18.036], [5.199, 6.354, 23.649], [8.7, 9.161, 23.59], [3.9, 9.092, 16.272], [3.446, 9.206, 21.631], [1.742, 8.036, 19.865], [8.715, 2.858, 20.001], [8.216, 7.64, 13.644], [6.749, 5.657, 17.941], [10.521, 2.961, 17.967], [9.896, 9.905, 15.283], [5.325, 1.038, 14.698], [4.42, 4.464, 13.68], [8.742, 5.145, 13.059], [8.66, 8.035, 19.963], [7.448, 3.625, 15.875], [7.044, 0.488, 18.124], [5.212, 6.727, 18.584], [5.502, 3.603, 12.539], [3.689, 5.602, 18.037], [9.359, 8.179, 14.919], [0.603, 3.816, 15.925], [8.714, 1.676, 16.348], [10.406, 7.752, 18.086], [9.457, 1.582, 13.953], [7.012, 5.426, 14.742], [6.601, 7.137, 14.752], [3.415, 2.606, 18.018], [9.552, 4.242, 15.145]]}, "run_times": ["melt and quench of 2 cells with the learned potential PET-MAD, 64 runs (167 atoms): 3,027 to 7,310 s each on 4 vCPUs (AMD EPYC, Intel Xeon).", "r²SCAN relaxation, 128 runs (167 atoms): 113 to 884 s each on 16 vCPUs (AMD EPYC, Intel Xeon).", "HSE06 single point, 4 runs (167 atoms): 478 to 940 s each on 16 vCPUs (AMD EPYC, Intel Xeon)."]}